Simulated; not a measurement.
{"formula": "C22H18Cl2N2Pd", "space_group": "P-1", "property": "band gap", "method": {"name": "HSE06, without phonons or spin–orbit coupling, but for the values that name the coupling", "program": "dft", "known_error": ""}, "notes": ["If this gap lies between the filled and the empty d levels of Pd, excitations within that shell can absorb light far below it.", "Coordinates of k are in the reciprocal axes of the conventional cell."], "structure": {"cell": {"a": 6.476, "b": 6.981, "c": 10.695, "alpha": 72.93, "beta": 88.46, "gamma": 76.5}, "sites": [["N", "2i", 0.2397, 0.7626, 0.0937], ["H", "2i", 0.0439, 0.8768, 0.4126], ["H", "2i", 0.0102, 0.3401, 0.3647], ["H", "2i", 0.0463, 0.6559, 0.2408], ["H", "2i", 0.2426, 0.0004, 0.7568], ["H", "2i", 0.241, 0.4237, 0.9307], ["H", "2i", 0.2975, 0.6728, 0.7204], ["H", "2i", 0.3527, 0.6956, 0.5145], ["H", "2i", 0.4044, 0.9172, 0.2951], ["H", "2i", 0.4536, 0.8564, 0.9546], ["Pd", "1a", 0, 0, 0], ["C", "2i", 0.1065, 0.1658, 0.5643], ["C", "2i", 0.1368, 0.2877, 0.4399], ["C", "2i", 0.2067, 0.6299, 0.207], ["C", "2i", 0.2701, 0.094, 0.6601], ["C", "2i", 0.3326, 0.3383, 0.4099], ["C", "2i", 0.3699, 0.4716, 0.2807], ["C", "2i", 0.3953, 0.4102, 0.8879], ["C", "2i", 0.4282, 0.5477, 0.7707], ["C", "2i", 0.435, 0.7452, 0.0466], ["C", "2i", 0.4662, 0.1414, 0.6311], ["C", "2i", 0.4965, 0.2626, 0.507], ["Cl", "2i", 0.0774, 0.1861, 0.1324]], "relaxed_in": "r²SCAN+rVV10", "starting_structure": "a measured one from the Crystallography Open Database"}, "values": {"band_gap_eV": 3.89, "gap_type": "direct", "valence_top_at": "zone-boundary point k = (0, 0.5, 0.5)", "conduction_bottom_at": "zone-boundary point k = (0, 0.5, 0.5)", "least_direct_gap_eV": 3.89, "band_gap_with_spin_orbit_eV": 3.85}, "ground_state": {"method": "r²SCAN+rVV10", "program": "dft", "energy_above_hull_meV_per_atom": 199, "band_gap_eV": 2.73, "magnetic_order": "none"}, "notes_on_the_results": {"notes": ["The valence bands are as high at the zone-boundary point k = (0.5, 0.5, 0.5), to within 0.01 eV.", "The conduction bands are as low at a point near k = (−0.26, 0.25, 0.49), to within 0.01 eV.", "The gap with spin–orbit coupling is HSE06's, less the 0.04 eV that the coupling takes from the gap in r²SCAN on this structure.", "The remaining notes are on the crystal's structure and ground state.", "Its volume ends 5% smaller than in the measured structure from which it began. The calculation leaves out thermal and zero-point expansion."]}, "run_times": {"this_property": ["HSE06 single point with band energies (45 atoms, 24 k-points, bands at 6 k-points): 50 s on 32 vCPUs (Intel Xeon).", "r²SCAN single point, 2 runs (45 atoms): 6 s (24 k-points) and 14 s (90 k-points) on 16 vCPUs.", "r²SCAN single point with band energies, 3 runs (45 atoms, 24 k-points): from 7 s (bands at 15 k-points) to 20 s (bands at 114 k-points) on 16 vCPUs (Intel Xeon), summing to 41 s.", "r²SCAN+SOC single point with band energies (45 atoms, 24 k-points, with a search for the band edges over many further k-points): 11 s on 16 vCPUs (AMD EPYC).", "Together these used 46 vCPU-minutes.", "Of these, the runs added for a study of the band edges with spin–orbit coupling (methods run: r²SCAN, r²SCAN+SOC) used 19 vCPU-minutes.", "A calculation may also rest on runs that weren't added for it."]}}